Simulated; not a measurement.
{"formula": "Ba2MgMo4O10(SeO3)4", "space_group": "P1", "property": "orbital make-up of the electronic states", "method": {"name": "r²SCAN+U (U = 2.7 eV on Mo), with Löwdin's projections of the states", "program": "our DFT code", "known_error": "In our tests on eleven compounds of Cr to Ni, VASP's U, which acts on other orbitals than our DFT code's, gave the d states 1 to 9 points more of the valence edge, in one made the lowest empty state another band's, and moved the d states' centre up by up to 0.4 eV and the anion's p down by up to 0.6 in the five where those were compared, while another choice of orbitals often changes a share by 10 to 60% of itself."}, "notes": ["Our DFT code projects the states on free atoms' orbitals, made orthogonal by Löwdin's method, and our own script averages over energy, so counts and shares are approximate.", "A shell's centre is the mean energy of the middle 80% of its filled states, over all its element's atoms, and its marks are the means around their 10% and 90% points. Its count includes its share of the bonds, so a formally empty shell has one too.", "What a shell has below the lowest energy that is counted, as in the 2s bands of N, O and F, is left out, so its count can be short.", "Energies are from the valence-band top, and states are counted down to −12 eV, or −17 for Ba 5p. A shell may have gaps between its marks, so its centre is a mean and needn't be a level. Weight in a distant band can pull a mark far out, and the centre too.", "The U lowers the filled states of the shell that it acts on and raises the empty ones, so these figures depend on its size.", "The shares of the highest filled and the lowest empty state are means over any states that are degenerate with them. Those within 0.3 eV can differ, since a flatter band nearby can outweigh that state.", "The rest of the states lies in shells that aren't named, such as most elements' outer s, or in no orbital, as between the atoms. Most metals' empty p shells aren't projected on, so their neighbours' counts and shares take in part of that weight.", "The empty d shell of Ba is projected on for the shares, and not for the counts.", "The d shell of Ba is wide enough to take in part of the neighbours' states, so its weight in the filled states can be too high.", "These states are calculated without spin–orbit coupling, which would split Ba 5p and Se 4p.", "The remaining notes are on the crystal's structure and ground state.", "The gap in r²SCAN+U may be too narrow, but a U on Mo or W can also open a gap in a crystal that is really a metal.", "r²SCAN+U can choose the wrong magnetic order, or give one to a crystal that really has none.", "A U can give moments to a compound with one d electron that really has none, as it does the metal SrVO₃, and VO₂, whose ions really pair."], "caution": "The crystal's structure or ground state is in some doubt; see the notes after the results.", "values": {"filled_shells": {"Ba 5p": {"electrons_per_atom": 5.9, "centre_eV": -11.67, "lower_mark_eV": -12.0, "upper_mark_eV": -10.7}, "Mo 4d": {"electrons_per_atom": 3.4, "centre_eV": -4.93, "lower_mark_eV": -6.8, "upper_mark_eV": -2.1}, "Se 4p": {"electrons_per_atom": 2.0, "centre_eV": -6.07, "lower_mark_eV": -7.4, "upper_mark_eV": -2.4}, "O 2p": {"electrons_per_atom": 4.8, "centre_eV": -3.74, "lower_mark_eV": -6.7, "upper_mark_eV": -1.9}}, "shares_within_0.3_eV_of_the_valence_band_top_percent": {"Mo 4d": 48, "O 2p": 45, "Se 4p": 2, "Ba 5d": 1, "the rest": 5}, "shares_within_0.3_eV_of_the_conduction_band_bottom_percent": {"Mo 4d": 61, "O 2p": 27, "Se 4p": 3, "Ba 5d": 2, "the rest": 7}, "shares_of_the_highest_filled_state_percent": {"Mo 4d": 48, "O 2p": 45, "Se 4p": 2, "Ba 5d": 1, "the rest": 4}, "shares_of_the_lowest_empty_state_percent": {"Mo 4d": 60, "O 2p": 27, "Se 4p": 3, "Ba 5d": 2, "the rest": 7}, "other_spins_edge_below_the_valence_band_top_eV": 1.47, "other_spins_edge_above_the_conduction_band_bottom_eV": 0.04, "top_and_bottom_have_opposite_spins": false}, "structure": {"cell": {"a": 7.584, "b": 8.06, "c": 9.095, "alpha": 115.76, "beta": 91.69, "gamma": 91.23}, "sites": [["Ba", "1a", 0, 0, 0], ["Ba", "1a", 0.4867, 0.5164, 0.0462], ["Mg", "1a", 0.9116, 0.0634, 0.3701], ["Mo", "1a", 0.4595, 0.1164, 0.2662], ["Mo", "1a", 0.4675, 0.8885, 0.8271], ["Mo", "1a", 0.9633, 0.4264, 0.8384], ["Mo", "1a", 0.9726, 0.6508, 0.2564], ["Se", "1a", 0.1254, 0.4026, 0.4725], ["Se", "1a", 0.1357, 0.0264, 0.6439], ["Se", "1a", 0.6091, 0.1462, 0.6259], ["Se", "1a", 0.6147, 0.5708, 0.4628], ["O", "1a", 0, 0.8939, 0.4749], ["O", "1a", 0.157, 0.1884, 0.3122], ["O", "1a", 0.1862, 0.4091, 0.8707], ["O", "1a", 0.187, 0.5922, 0.2245], ["O", "1a", 0.1917, 0.8844, 0.7296], ["O", "1a", 0.3845, 0.8947, 0.2123], ["O", "1a", 0.405, 0.0758, 0.0247], ["O", "1a", 0.4056, 0.6986, 0.8556], ["O", "1a", 0.4563, 0.2043, 0.5155], ["O", "1a", 0.4809, 0.1268, 0.7666], ["O", "1a", 0.4625, 0.4122, 0.3271], ["O", "1a", 0.4806, 0.7496, 0.5688], ["O", "1a", 0.6983, 0.3601, 0.7485], ["O", "1a", 0.6932, 0.8973, 0.8502], ["O", "1a", 0.6995, 0.6499, 0.3311], ["O", "1a", 0.7005, 0.1255, 0.2718], ["O", "1a", 0.8771, 0.4536, 0.0358], ["O", "1a", 0.9175, 0.822, 0.1805], ["O", "1a", 0.9548, 0.6368, 0.8349], ["O", "1a", 0.9649, 0.4761, 0.3882], ["O", "1a", 0.9619, 0.1289, 0.7637], ["O", "1a", 0.9925, 0.3019, 0.5702]], "relaxed_in": "r²SCAN+U (U = 2.7 eV on Mo)", "starting_structure": "a calculated one from the Materials Project"}, "ground_state": {"method": "r²SCAN+U", "program": "our DFT code", "energy_above_hull_meV_per_atom": 77, "magnetic_order": "ferromagnetic", "kind_of_order_is_decided_in_this_method": false}, "notes_on_the_results": {"notes": ["The highest energy at which Ba 5p holds most of the states is −11.37 eV, and the next band begins 3.60 eV above that.", "The remaining notes are on the crystal's structure and ground state.", "Another structure of this formula, one from the Materials Project in space group P1 too but with its atoms arranged differently, lies 8 meV per atom below the crystal.", "The magnetic order is undecided, since the lowest states are too close to rank with confidence.", "The electrons with a U may settle in several states, and this is the lowest that a search found in this cell."]}, "run_times": {"this_property": ["Our DFT code, r²SCAN+U single point with density of states, 2 runs (33 atoms, 48 k-points, 448-point k-mesh for the density of states, spin-polarised): 11 to 12 min each on 16 vCPUs (AMD EPYC).", "Of these, the runs added for the analysis of the shells (methods run: r²SCAN+U) used 3.1 vCPU-hours.", "Of these, the runs added for the analysis of the band edges (methods run: r²SCAN+U) used 3.0 vCPU-hours.", "A calculation may also rest on runs that weren't added for it."]}}